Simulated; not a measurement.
{"formula": "Ni2RhPdSi2", "space_group": "P4mm", "property": "plasma frequency and Fermi velocity", "method": {"name": "r²SCAN", "program": "The DFT code and BoltzTraP2 26.3.1", "known_error": "In our tests on 28 metals, its plasma frequencies missed the measured ones by 13% in the median and were mostly too high, most of all in the magnets Fe and FeSn, at 1.7 and 2.6 times the measured."}, "notes": ["BoltzTraP2 interpolated the bands from 256 irreducible k-points. The sums over the Fermi surface are at 300 K, without spin–orbit coupling. The plasma frequency is Drude's, unscreened. All electrons are taken to have one mean free path λ, which isn't calculated. Correlations that make electrons heavier are left out."], "values": {"plasma_frequency_eV": 3.84, "rms_fermi_velocity_1e5_m_per_s": 4.72, "resistivity_times_mean_free_path_1e-16_ohm_m2": 16.5, "lowest_plasma_frequency_eV": 3.5, "highest_plasma_frequency_eV": 4.0, "resistivity_times_mean_free_path_along_best_axis_1e-16_ohm_m2": 15.9, "resistivity_times_mean_free_path_along_worst_axis_1e-16_ohm_m2": 17.9}, "structure": {"cell": {"a": 3.48, "c": 6.075}, "sites": [["Ni", "2c", 0.5, 0, 0], ["Rh", "1a", 0, 0, 0.3625], ["Pd", "1b", 0.5, 0.5, 0.6381], ["Si", "1a", 0, 0, 0.7521], ["Si", "1b", 0.5, 0.5, 0.2473]], "relaxed_in": "r²SCAN", "starting_structure": "a calculated one from the Open Quantum Materials Database"}, "ground_state": {"method": "r²SCAN", "program": "dft", "energy_above_hull_meV_per_atom": 0, "magnetic_order": "none"}, "notes_on_the_results": {"notes": ["The plasma frequency is 4.00 eV in the ab plane and 3.50 along c, with a root mean square of 3.84. On their own k-mesh, these sums have 0.31 states per eV and atom at the Fermi level.", "The resistivity times λ is 15.9 × 10⁻¹⁶ Ω m² in the ab plane and 17.9 along c, with a harmonic mean of 16.5."]}, "run_times": {"this_property": ["r²SCAN single point with band energies, 3 runs (6 atoms, 576 k-points): from 15 s (bands at 105 k-points) to 25 s (bands at 320 k-points) on 4 vCPUs (AMD EPYC), summing to 60 s.", "BoltzTraP2, band interpolation and Boltzmann transport, 2 runs (6 atoms, 3 bands): 4 s (105 irreducible k-points) and 4 s (256 irreducible k-points) on 4 vCPUs (AMD EPYC).", "Together these used 4.5 vCPU-minutes."]}}